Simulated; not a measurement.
{"title": "H• breaking the Si–Si back bond of (*Si)(*SiF)SiF₂, on Si(110), with one F on each top Si atom (after 1 F₂)", "sort": "a radical's attack on a back bond", "process": "chemical etching, by neutral molecules or atoms in a vacuum, with no ions, light or solvent", "equation": "(*Si)(*SiF)SiF₂ + H(g) → (*SiF)SiHF₂ + *Si•", "notation": "A star marks an atom that is bound to the rest of the solid, a dot a dangling bond, and (g) one molecule or atom in the gas.", "surface": "Si(110), with one F on each top Si atom. It was made from the H-ended face, with F in place of each H. The surface had already been through (*Si)(*SiF)₂SiF + F₂(g) → (*Si)(*SiF)SiF₂ + *SiF₂. Each earlier step gave the lowest such product that a search found, whatever its barrier.", "molecules": ["H, hydrogen atom"], "series": [{"series": "A radical breaks one of a surface atom's bonds (the surface: Si(110), with one F on each top Si atom; the site: 1; the bond: to *Si (a back bond); the atom's end groups: F₂; the atom's bonds to the solid: 2; the atom that the radical attacks: the reacting one; the earlier steps: 1 × F₂)", "what_changes": "the etchant", "here": "H"}, {"series": "A radical breaks one of a surface atom's bonds (the etchant: H; the surface: Si(110), with one F on each top Si atom; the site: 1; the atom's end groups: F₂; the atom's bonds to the solid: 2; the atom that the radical attacks: the reacting one; the earlier steps: 1 × F₂; the kind of bond: one to the solid)", "what_changes": "the bond", "here": "to *Si (a back bond)"}, {"series": "A radical breaks one of a surface atom's bonds (the etchant: H; the atom's end groups: F₂; the atom's bonds to the solid: 2; the atom that the radical attacks: the reacting one; the earlier steps: 1 × F₂; the kind of bond: one to the solid)", "what_changes": "the surface and its site, and where an atom has unlike bonds the one that breaks", "here": "Si(110), with one F on each top Si atom; site 1; (*Si)(*SiF)SiF₂; bond to *Si (a back bond)"}, {"series": "A radical breaks one of a surface atom's bonds (the etchant: H; the surface: Si(110), with one F on each top Si atom; the site: 1; the atom's end groups at first: F; the atom that the radical attacks: the reacting one; the kind of bond: one to the solid; the earlier steps' gas: F₂)", "what_changes": "the number of earlier steps on that atom, and where an atom has unlike bonds the one that breaks", "here": "1, (*Si)(*SiF)SiF₂, bond to *Si (a back bond)"}], "method": {"slab": "The slab was cut from the bulk crystal, with 5 atomic layers and an H-capped back. The lowest layer and its H are held. For this record DFT relaxed all but the 24 held atoms of the slab's 86 (Si₆₀H₁₂F₁₄), in a periodic cell of 11.53 by 10.87 Å at 90° (1.25 nm²) that is 25 Å high. The cell's sides and the held atoms' places were set beforehand, with our DFT code, another plane-wave PAW code.", "dft": "Plane-wave PAW DFT in VASP 6.6.1, with a cutoff of 500 eV, a 2×2 mesh of k-points shifted from Γ by 0.5 and 0.5 of a step, Gaussian smearing of 0.01 eV and a dipole correction. Each gas is one molecule in a box, at the same cutoff. The PAW datasets are VASP's F_GW_new, H_GW and Si, whose projectors are applied in real space on slabs. Structures were converged on r²SCAN+rVV10's own forces, to 0.03 eV/Å unless a doubt says otherwise, by our optimiser, in which a learned potential only chooses the next point. Each energy is then a single point from a fresh start, with its total moment held at a whole number. Where a closed shell on a slab had orbitals that polarise easily, or a narrow gap, a start with opposed moments was tried too, and a triplet if that won, if the gap was narrow or, in r²SCAN+rVV10, if one atom had filled and empty levels close together. A molecule with a small gap was tried at other total moments. Other methods began from r²SCAN+rVV10's moments, and on a slab kept an open shell's total. The lowest state is given, and that search can miss a lower one. The values in HSE06-D3(BJ), rev-vdW-DF2 and RPBE are such single points on r²SCAN+rVV10's structures, and not those methods' own minima or saddles. RPBE has no dispersion term, so can put a state that dispersion binds, as it does a large adsorbed molecule, far too high. Short launches in RPBE start each run, seed its spins, and print the charges of r²SCAN+rVV10's orbitals, which they then hold still. Their energies and forces, of which VASP can warn, aren't used. HSE06's exact exchange is on VASP's coarser grid (PRECFOCK = Fast), which by an estimate puts about 1% of such cases off by 0.02 to 0.05 eV, or over 10% of a small value.", "search": "Paths were searched with the potential PET-MAD (PET-MAD-S 1.6, learned from r²SCAN without spin), with D3(BJ) added. From 1 choice of reacting atoms it relaxed 80 poses with the bonds half made, tried to climb from 1 of them to saddles, and drove the bonds from 10 other starts, and found 4 paths, repeats included. One of the lowest paths was then tried in DFT. A path, or another reaction altogether, may exist. Beside those counts, a second search from 21 new starts, with another learned potential, offered DFT no further path. Paths that begin after some other reaction were refused. That was so for 6 of the first search's tries, so another reaction may come first. Products with no other broken bond were also sought from every side of the bond. In a further try DFT led the etchant to the bond along 5 open lines, which PET-MAD had helped to choose. On a line, one of the etchant's atoms was held near points 0.2 Å apart while the rest relaxed roughly, and was then let go. Saddles were sought freely from the humps of any line that ended as asked. Of 5 starts, 2 gave the step's new bonds with no other change, and 3 took the etchant to another atom or bond. That gave no whole path that could be used.", "zero_point_terms": "They are harmonic, from the vibrations of 9 atoms at and around the reacting bonds, with all the others held. DFT's are from central differences of 0.03 Å, which soften the turning of an X–H, so that a free H₂'s or HF's reads up to about 200i cm⁻¹. "}, "known_errors": ["For five abstractions of H from silanes and germane by H or Br atoms in the gas, whose measured activation energies are 0.03 to 0.22 eV, r²SCAN+rVV10 and HSE06-D3(BJ) gave no barrier, and CCSD(T) on r²SCAN+rVV10's paths was 67% too low, so all missed our mark. The highest step of one atom's removal didn't predict the measured activation energies of eight whole etches of Si and SiO₂, and missed our mark. Three of those, all by halogens or their atoms, had a stage for which no path to a stable product was found, and the other five were off by 0.8 eV on average (about 80%). These checks, and any counts of repeated searches, are from calculations in our DFT code, another code. The quickest 26 of 28 steps that were searched afresh in both codes had the same sort of outcome, though in one a search found only a part of the path. Their r²SCAN+rVV10 barriers and other energies differed by a mean 0.018 eV (under 2%), and by at most 0.05 eV but for two reaction energies (0.13 and 0.28 eV), whose searches probably found different products. The other 2 weren't compared.", "In a random 44 steps with a whole barrier, a harder search from another seed moved that by a mean 0.04 eV (3%), and lowered no highest saddle by over 0.05 eV, but in two it found only a barrier 0.3 or 0.5 eV (5 or 48%) higher. Of eight with a partial or stray path, it lowered one by 1.05 eV (75% of those barriers' mean). Of 11 with no barrier, it gave a saddle in one. ", "Energies are electronic ones, extrapolated to no smearing, with no zero-point, thermal or entropy terms and no spin–orbit coupling. They hold for this slab and coverage, and the slab's size wasn't varied for this case.", "A surface that earlier steps prepared may not be in its lowest form. ", "So the lack of a path doesn't show that this step is hard.", "An earlier step can leave the site far uphill, by up to 4 eV on diamond and SiC and about 1 eV on H-ended (110) faces of Si and Ge. The next step can relieve that strain, which may then be half or more of its reaction energy."], "doubts": ["Semilocal DFT spreads an unpaired electron too widely, which usually lowers a radical's barriers, and can remove them."], "reacting_bonds": {"mechanism_searched": "The radical binds to the reacting Si atom, and the bond parts. An attack on the bond's other atom is another step.", "where_the_product's_search_began": "directly", "bonds_to_form": ["Si49–H87"], "bonds_to_break": ["Si49–Si46"]}, "outcome": "No path for this step was found, so the barrier is unknown. The search ended thus: “The etchant had already reacted where the path began.” The product is the lowest that a separate search with the potential found, relaxed by DFT. One line along which DFT led the etchant did end with the step's bonds made and parted, though it gave no saddle that leads there. In r²SCAN+rVV10 its rough points rose by up to 0.20 eV, and its top lay at +0.15 eV from the reactants apart. So from that line's start the barrier is probably no higher than that rise.", "values": [{"quantity": "barrier", "definition": "No path was found.", "eV": null}, {"quantity": "reaction energy", "definition": "The energy of the surface after the step less that of the reactants apart. It's negative where the step releases energy.", "eV": {"r²SCAN+rVV10": -1.92, "HSE06-D3(BJ)": -1.93, "rev-vdW-DF2": -2.05, "RPBE": -2.29}, "agreement": "The slab's 3 methods with dispersion agree on the sign, and span 0.13 eV, or 7% of r²SCAN+rVV10's value. RPBE, without dispersion, has the same sign as r²SCAN+rVV10.", "zero_point_term_to_add_eV": {"r²SCAN+rVV10": 0.21}}], "states": {"about": "All of these are r²SCAN+rVV10's, unless a key names another method. An atom's number is its place in the cell, and a bonded neighbour is any atom within about 1.3 times the sum of the covalent radii, which at a saddle can be a mere contact. Energies count from the surface before the step, with any arriving gas far away. Stiff vibrations are the harmonic ones above 1300 cm⁻¹, of the atoms around the reacting bonds alone. An atom's moment is that within its Voronoi cell. A slab's gap and edges are those of the whole thin slab at its k-points, surface states and underside included, so they aren't the material's own. Those points omit Γ, so they can overstate even the slab's gap, and serve only to compare states. The dipole is the whole cell's, and is positive where its positive end is on top. Bader's charges are left out where their basins were doubtful, and on a slab with covalent bonds between like atoms, where their signs can mislead. Hirshfeld's are on another scale, and are usually several times smaller. ", "in_order": [{"state": "the surface before the step", "is": "a minimum", "lengths_Å": {"Si49–Si46": 2.34}, "bonded_neighbours_Å": {"Si46": "Si49 2.34, Si28 2.35, Si39 2.35, Si37 2.36", "Si49": "F73 1.59, F85 1.60, Si46 2.34, Si56 2.36"}, "hirshfeld_charges_e": {"Si46": -0.02, "Si49": 0.32}, "gap_eV": {"r²SCAN+rVV10": 2.02, "HSE06-D3(BJ)": 2.45}, "band_edges_from_the_vacuum_eV": {"r²SCAN+rVV10": {"highest_filled": -7.08, "lowest_empty": -5.07}, "HSE06-D3(BJ)": {"highest_filled": -7.45, "lowest_empty": -4.99}}, "dipole_e_Å": -1.25}, {"state": "the arriving gas", "is": "an atom of H", "bonded_neighbours_Å": {"H87": "none"}, "hirshfeld_charges_e": {"H87": 0.0}, "moments_muB": {"molecule": 1.0, "H87": 1.0}}, {"state": "the surface after the step", "is": "a minimum", "energy_eV": -1.92, "lengths_Å": {"Si49–H87": 1.47, "Si49–Si46": 4.75}, "stiff_vibrations_per_cm": [2295], "bonded_neighbours_Å": {"Si46": "Si37 2.32, Si39 2.33, Si28 2.33", "Si49": "H87 1.47, F85 1.59, F73 1.59, Si56 2.36", "H87": "Si49 1.47"}, "hirshfeld_charges_e": {"Si46": 0.04, "Si49": 0.42, "H87": -0.06}, "moments_muB": {"cell": 1.0, "Si46": 0.62}, "gap_eV": {"r²SCAN+rVV10": 1.18, "HSE06-D3(BJ)": 1.55}, "band_edges_from_the_vacuum_eV": {"r²SCAN+rVV10": {"highest_filled": -6.6, "lowest_empty": -5.42}, "HSE06-D3(BJ)": {"highest_filled": -6.89, "lowest_empty": -5.34}}, "dipole_e_Å": -1.16}]}, "structures": {"about": "Positions in Å of the reacting groups and the atoms that hold them, with the vacuum along +z. The minima and saddles are r²SCAN+rVV10's. The slab is periodic in its plane, so two bonded atoms may be printed a cell apart.", "the surface before the step": "Si28 5.76 4.08 11.04; Si37 3.80 1.28 13.01; Si39 7.68 1.35 12.95; Si46 5.72 2.64 12.90; Si49 5.40 3.62 15.00; Si56 3.88 5.43 14.91; F73 4.55 2.56 15.84; F85 6.79 3.54 15.77", "the surface after the step": "Si28 5.76 4.08 11.05; Si37 3.81 1.32 12.97; Si39 7.67 1.32 12.97; Si46 5.73 2.62 12.86; Si49 4.80 4.81 16.97; Si56 3.58 5.67 15.14; F73 3.67 4.81 18.08; F85 5.20 3.30 16.70; H87 5.96 5.55 17.50"}, "run_times": ["search for the lowest product with the learned potential PET-MAD and D3(BJ), 2 runs (86 to 87 atoms): 167 to 288 s each on 16 vCPUs (AMD EPYC, Intel Xeon).", "relaxations with the learned potential PET-MAD and D3(BJ) (86 atoms): 200 s on 8 vCPUs (AMD EPYC).", "search for the step's paths with the learned potential PET-MAD and D3(BJ), 2 runs (87 atoms): 213 to 567 s each on 16 vCPUs (Intel Xeon).", "starts for a second search with the learned potential PET-MAD and D3(BJ), 2 runs (87 atoms): 126 to 146 s each on 8 vCPUs (AMD EPYC, Intel Xeon).", "searches for saddles and their ends with a learned potential, and not DFT, 2 runs (87 atoms): 22 to 154 s each on one shared H100.", "single points of a molecule or a capped cluster in HSE06-D3(BJ), ωB97M-V, r²SCAN+rVV10, in a triple-zeta basis, in PySCF, 3 runs (1 to 18 atoms): 7 to 349 s each on 8 vCPUs (AMD EPYC, Intel Xeon).", "CCSD(T) of a molecule or a capped cluster in a triple-zeta basis, with MP2 in a quadruple-zeta one, in PySCF, 2 runs (17 to 18 atoms): 418 to 3,281 s each on 16 vCPUs (AMD EPYC, Intel Xeon).", "CCSD(T) of a molecule or a capped cluster in a triple-zeta basis, with MP2 in a quadruple-zeta one, in PySCF (1 atoms): 4 s on 8 vCPUs (AMD EPYC).", "search for open lines to the bond with the learned potential PET-MAD and D3(BJ) (87 atoms): 512 s on 16 vCPUs (AMD EPYC).", "search for an intact product with the learned potential PET-MAD and D3(BJ) (87 atoms): 598 s on 16 vCPUs (AMD EPYC)."]}